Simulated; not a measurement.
{"reaction": "Ti(NMe2)3(OMe) → Ti(NMe2)3 + OMe", "what": "Loss of OMe from tris(dimethylamido)(methoxo)titanium as a radical, in the gas", "ligands": {"NMe2": "dimethylamido", "OMe": "methoxo"}, "about": "Each species is calculated as one uncharged molecule in vacuum, in its lowest form found, whatever its form in a real solid, liquid or vapour. Molecules are chosen to fill series, and some have never been made.", "series": ["Loss of OMe from M(NMe2)3(OMe) as a radical, in the gas", "Loss of X from Ti(NMe2)3X as a radical, in the gas", "Loss of OMe from Ti(OMe)Z3 as a radical, in the gas", "Loss of OMe from Ti(OMe)ₙ(NMe2)₄₋ₙ as a radical, in the gas"], "method": {"program": "The DFT code, in Gaussian basis sets, with all electrons and scalar relativity (X2C).", "structures": "Shapes, conformers and spins were searched with the learned potential OrbMol-v2. The lowest few of each spin were then relaxed in PBE0-D3(BJ), which also gave the harmonic vibrations. That used x2c-TZVPPall on C and H, and the energies' basis on other atoms.", "energies": "Single points on those structures, each with a search for lower electronic states, in x2c-TZVPPall (quadruple zeta from K on) with added diffuse functions, and with no counterpoise correction. Open shells are unrestricted, and so is a singlet where that lowers it. Each species has the spin that is lowest in ωB97M-V, which is the main method. ωB97M(2) is a double hybrid. Its second-order term can fail badly for a partly filled d shell, above all in the first row.", "CCSD(T)": "On restricted Hartree–Fock orbitals, in x2c-TZVPPall, plus MP2's change on going to x2c-QZVPPall with added diffuse functions. Hf to Hg instead have cc-pwCVTZ-PP and cc-pwCVQZ-PP, with core potentials. The valence is correlated, with any shells just under it, and the rest is frozen. It isn't extrapolated to a complete basis.", "thermal_terms": "An ideal gas at 1 bar, of rigid rotors with PBE0-D3(BJ)'s unscaled harmonic vibrations. The entropy of modes under about 100 cm⁻¹ is damped by Grimme's formula. Only one conformer counts, so entropies and free energies of floppy molecules are rough. All the methods share these terms, and the spin–orbit shift.", "charges_and_bond_orders": "Intrinsic charges and spin populations come from the DFT code's own form of intrinsic atomic orbitals, and bond orders are Wiberg–Mayer indices in similar orbitals.", "spin_orbit_coupling": "Only degenerate radicals' first-order lowering is counted, from their PBE0 orbitals, or for a free atom from the DFT code's built-in PBE atom."}, "check_against_measurements": "This reaction counts as unchecked, as the check had too few cases like it. On 30 measured transition metals' bond enthalpies (nearly all to F, Cl or methyl, and none of them to Zr or Hf), ωB97M-V is off by a mean of 18 kJ/mol (4.8%), and passes the marks that were set beforehand.", "check_of_the_search": "Of 139 random reactions that were searched again, with 2.5 times the effort and other random starts, 0 of 263 species and 2 of 32 saddles came out over 4 kJ/mol lower. The largest fall in a barrier was 41 kJ/mol (13%). The reaction enthalpies moved by a mean of 0.1 kJ/mol (0.04%). That leaves out 1 whose repeat hadn't ended.", "doubts": ["Some of these results are doubtful; see the notes after them."], "products_less_reactants": {"enthalpy_at_298_K_kJ_per_mol": {"ωB97M-V": 418.2, "PBE0-D3(BJ)": 414.5, "r²SCAN-D4": 430.8, "ωB97M(2)": 444.8, "CCSD(T)": 454.1}, "agreement": "The 5 values agree on its sign. They span 40 kJ/mol, or 9% of ωB97M-V's.", "its_parts_kJ_per_mol": {"ωB97M-V electronic energy": 432.6, "spin–orbit shift": -0.8, "PBE0-D3(BJ) zero-point energy": -14.3, "heating to 298 K": 0.7}, "PBE0-D3(BJ)_entropy_at_298_K_J_per_mol_K": 148, "ωB97M-V_Gibbs_energy_at_1_bar_kJ_per_mol": {"298 K": 374, "500 K": 341, "700 K": 308}, "D3(BJ)_dispersion's_part_of_PBE0's_value_kJ_per_mol": 14.0}, "the_broken_bond_in_PBE0-D3(BJ)": {"ligand": "OMe", "distances_Å": {"Ti–O": 1.806}, "bond_order": 0.9, "relaxed_force_constant_N_per_m": 313, "ligand's_intrinsic_charge_e": -0.42, "ligand's_Bader_charge_e": -0.63, "electronic_energy_to_part_the_unrelaxed_fragments_kJ_per_mol": 468, "their_relaxation_afterwards_kJ_per_mol": {"the rest": -35, "the ligand": -4}}, "ceilings_on_the_rate": {"method": "A rough ceiling, as no path was searched: the equilibrium constant, times the rate at which the two products would rejoin if every collision of hard spheres 5 Å across did so, and at most kT/h. A barrier to rejoining, a change of spin or the need to line up makes the real rate lower, perhaps by powers of ten. It's the forward rate alone, in the high-pressure limit, so a small molecule at a reactor's pressure can be far slower, and a surface far faster. The rates aren't checked against measurements, and an error of 10 kJ/mol changes one 8-fold at 300 °C. The methods share their entropies, whose error can be tenfold too, and isn't in the spread.", "200 °C": {"log10_of_the_rate_per_s": {"ωB97M-V": -28.2, "PBE0-D3(BJ)": -27.8, "r²SCAN-D4": -29.6, "ωB97M(2)": -31.2, "CCSD(T)": -32.2}, "spread_across_methods_in_powers_of_ten": 4.4, "in_ωB97M-V": {"set_by": "the products' parting", "ΔH_kJ_per_mol": 417, "log10_of_the_prefactor_of_exp(−ΔH/RT)_per_s": 17.8}}, "300 °C": {"log10_of_the_rate_per_s": {"ωB97M-V": -20.1, "PBE0-D3(BJ)": -19.8, "r²SCAN-D4": -21.3, "ωB97M(2)": -22.6, "CCSD(T)": -23.4}, "spread_across_methods_in_powers_of_ten": 3.6, "in_ωB97M-V": {"set_by": "the products' parting", "ΔH_kJ_per_mol": 416, "log10_of_the_prefactor_of_exp(−ΔH/RT)_per_s": 17.8}}, "400 °C": {"log10_of_the_rate_per_s": {"ωB97M-V": -14.4, "PBE0-D3(BJ)": -14.1, "r²SCAN-D4": -15.4, "ωB97M(2)": -16.5, "CCSD(T)": -17.2}, "spread_across_methods_in_powers_of_ten": 3.1, "in_ωB97M-V": {"set_by": "the products' parting", "ΔH_kJ_per_mol": 415, "log10_of_the_prefactor_of_exp(−ΔH/RT)_per_s": 17.8}}}, "species": [{"species": "Ti(NMe2)3(OMe)", "name": "tris(dimethylamido)(methoxo)titanium", "formula": "C7H21N3OTi", "spin": "singlet", "starts_relaxed": {"by the learned potential": 32, "by DFT, until clearly higher": 2}, "in_PBE0-D3(BJ)": {"bonds_to_the_centre": [{"ligand": "NMe2", "count": 3, "distances_Å": {"Ti–N": 1.893}, "bond_order": 0.97, "relaxed_force_constant_N_per_m": 309, "ligand's_intrinsic_charge_e": -0.32}, {"ligand": "OMe", "count": 1, "distances_Å": {"Ti–O": 1.806}, "bond_order": 0.9, "relaxed_force_constant_N_per_m": 313, "ligand's_intrinsic_charge_e": -0.42}], "angles_degrees": {"N–Ti–N": [106, 107, 108], "N–Ti–O": [111, 112]}, "centre's_charge_e": {"intrinsic": 1.36, "Bader": 2.16}, "dipole_moment_D": 0.46, "highest_filled_level_eV": -5.87, "orbital_gap_eV": 5.51, "zero_point_energy_kJ_per_mol": 750.6, "entropy_at_298_K_J_per_mol_K": 602, "strongest_harmonic_infrared_bands_[cm⁻¹,km/mol]": [[602, 206], [994, 427], [1223, 509], [2968, 712], [2996, 202]], "atoms_Å": "Ti 0.000 0.000 0.000; C 2.027 0.927 1.758; N 0.627 1.057 1.440; C -0.063 1.963 2.315; H 2.518 0.223 1.078; H 2.554 1.888 1.667; H 2.183 0.562 2.783; H 0.006 1.646 3.366; H -1.117 2.020 2.044; H 0.359 2.977 2.257; C -2.691 -0.505 0.859; N -1.875 0.258 -0.052; C -2.652 1.073 -0.945; H -2.071 -1.124 1.513; H -3.383 -1.173 0.327; H -3.296 0.150 1.502; H -3.256 1.808 -0.395; H -1.999 1.615 -1.629; H -3.348 0.468 -1.544; C 1.312 2.028 -1.789; N 0.734 0.727 -1.591; C 0.791 -0.094 -2.775; H 0.776 2.593 -2.566; H 2.363 1.961 -2.110; H 1.274 2.607 -0.866; H 0.370 -1.084 -2.582; H 0.225 0.354 -3.604; H 1.825 -0.234 -3.123; C 0.895 -2.878 0.835; O 0.433 -1.743 0.193; H 1.613 -3.413 0.204; H 0.068 -3.562 1.058; H 1.393 -2.630 1.780"}}, {"species": "Ti(NMe2)3", "name": "tris(dimethylamido)titanium", "formula": "C6H18N3Ti", "spin": "doublet", "⟨S²⟩_in_ωB97M-V": 0.754, "starts_relaxed": {"by the learned potential": 32, "by DFT, until clearly higher": 1}, "in_PBE0-D3(BJ)": {"bonds_to_the_centre": [{"ligand": "NMe2", "count": 3, "distances_Å": {"Ti–N": 1.912}, "bond_order": 0.94, "relaxed_force_constant_N_per_m": 294, "ligand's_intrinsic_charge_e": -0.37}], "angles_degrees": {"N–Ti–N": [120]}, "centre's_charge_e": {"intrinsic": 1.12, "Bader": 1.73}, "centre's_intrinsic_spin_population": 1.11, "dipole_moment_D": 0.0, "highest_filled_level_eV": -4.65, "orbital_gap_eV": 4.0, "zero_point_energy_kJ_per_mol": 640.9, "entropy_at_298_K_J_per_mol_K": 517, "strongest_harmonic_infrared_bands_[cm⁻¹,km/mol]": [[599, 210], [991, 456], [1292, 172], [2966, 762], [3002, 274]], "atoms_Å": "Ti 0.000 0.000 0.000; C 2.470 1.646 0.042; N 1.031 1.610 0.056; C 0.455 2.928 0.118; H 2.889 0.636 0.031; H 2.859 2.181 -0.837; H 2.869 2.151 0.934; H 0.750 3.463 1.033; H -0.637 2.882 0.096; H 0.770 3.545 -0.736; C -2.789 -0.985 0.243; N -1.807 -0.005 0.630; C -2.342 0.972 1.542; H -2.372 -1.697 -0.473; H -3.659 -0.514 -0.237; H -3.162 -1.555 1.107; H -2.731 0.500 2.455; H -1.574 1.685 1.849; H -3.170 1.542 1.092; C 1.922 -1.640 -1.560; N 0.781 -1.607 -0.683; C 0.298 -2.927 -0.370; H 1.687 -2.147 -2.507; H 2.773 -2.170 -1.108; H 2.254 -0.629 -1.811; H -0.545 -2.882 0.324; H -0.036 -3.466 -1.269; H 1.077 -3.539 0.106"}}, {"species": "OMe", "name": "methoxyl radical", "formula": "CH3O", "smiles": "C[O]", "spin": "doublet", "⟨S²⟩_in_ωB97M-V": 0.754}], "notes_on_the_results": {"doubts": ["ωB97M-V's reaction energy is 36 kJ/mol below CCSD(T)'s 469 (both electronic), so the main value is unsure."]}, "run_times": ["search over shapes, conformers and spins, with the learned potential OrbMol-v2, 3 runs (5 to 33 atoms): 16 to 570 s each on 4 vCPUs (AMD EPYC).", "PBE0-D3(BJ) relaxations and vibrations, in the DFT code, 2 runs (28 to 33 atoms): 239 to 653 s each on 16 vCPUs (AMD EPYC).", "single points in four functionals, with PBE0's charges and bond orders, in the DFT code, 2 runs (28 to 33 atoms): 204 to 211 s each on 16 vCPUs (AMD EPYC).", "PBE0-D3(BJ) relaxations and vibrations, in the DFT code (5 atoms): 26 s on 4 vCPUs (AMD EPYC).", "single points in four functionals, with PBE0's charges and bond orders, in the DFT code (5 atoms): 17 s on 4 vCPUs (AMD EPYC).", "CCSD(T) in a triple-zeta basis, and MP2 in a quadruple-zeta one, in the DFT code, 2 runs (28 to 33 atoms): 58 to 116 s each on one H200.", "CCSD(T) in a triple-zeta basis, and MP2 in a quadruple-zeta one, in the DFT code (5 atoms): 16 s on 4 vCPUs (AMD EPYC).", "PBE0-D3(BJ) single points of the two unrelaxed fragments, in the DFT code (28 atoms): 29 s on 8 vCPUs (AMD EPYC)."]}